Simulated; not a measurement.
{"formula": "MgAg6Au", "space_group": "P4/mmm", "property": "Bader charges", "method": {"name": "r²SCAN, with Bader's analysis of the density", "program": "our DFT code", "known_error": "In our tests on over 100 crystals, our DFT code's and VASP's mean charges of an element differed by 0.01 e in the median, and by about 0.3 e at most, in perchlorates, where our DFT code's match a calculation with all the electrons."}, "notes": ["A Bader charge is not an oxidation state: in a salt it's usually smaller, and in an alloy it also counts how the atoms share the space.", "Our own script averages the atoms' charges, and gives any maximum of the density on a bond between two like atoms of a non-metal or metalloid to those atoms.", "Electrons between the atoms, as in an electride, count as an atom's unless the density has a maximum there.", "The values leave out spin–orbit coupling."], "values": {"mean_charges_e": {"Mg": 1.57, "Ag": -0.2, "Au": -0.39}, "mean_basin_volumes_Å3": {"Mg": 6.2, "Ag": 18.8, "Au": 20.1}}, "structure": {"cell": {"a": 5.862, "c": 4.046}, "sites": [["Mg", "1a", 0, 0, 0], ["Ag", "2f", 0, 0.5, 0], ["Ag", "4k", 0.2487, 0.2487, 0.5], ["Au", "1c", 0.5, 0.5, 0]], "relaxed_in": "r²SCAN", "starting_structure": "a calculated one from the Alexandria database"}, "ground_state": {"method": "r²SCAN", "program": "our DFT code", "energy_above_hull_meV_per_atom": 64, "magnetic_order": "none"}, "run_times": {"this_property": ["Our DFT code, r²SCAN single point with Bader charges (8 atoms, 648 k-points): 22 s on 4 vCPUs (AMD EPYC)."]}}